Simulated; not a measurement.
{"formula": "V12IrGa3", "space_group": "Pmmm", "property": "altermagnetism and spin splitting", "method": {"name": "r²SCAN", "program": "dft", "known_error": "Its classing of a given order agreed with a second analysis for all 137 antiferromagnets in our tests, so it is as sure as the calculated order and structure."}, "notes": ["In the calculated order, spins are opposed in all of the V1–V1 pairs at 2.35 Å and in all of the V2–V2 pairs at 2.36 Å. An element's sites are numbered as they come in the structure. The real crystal's pattern can be another.", "The values leave out spin–orbit coupling."], "caution": "The crystal's structure or ground state is in some doubt; see the notes after the results.", "structure": {"cell": {"a": 4.745, "b": 4.768, "c": 9.531}, "sites": [["V", "2i", 0.2526, 0, 0], ["V", "2j", 0.251, 0, 0.5], ["V", "2r", 0, 0.5, 0.1196], ["V", "2r", 0, 0.5, 0.3696], ["V", "4v", 0.5, 0.2548, 0.2483], ["Ir", "1f", 0.5, 0.5, 0], ["Ga", "1h", 0.5, 0.5, 0.5], ["Ga", "2q", 0, 0, 0.2502]], "relaxed_in": "r²SCAN", "starting_structure": "a calculated one from the Alexandria database"}, "values": {"is_altermagnet": false, "largest_spin_moment_within_a_sphere_μB": 0.66}, "ground_state": {"method": "r²SCAN", "program": "dft", "energy_above_hull_meV_per_atom": 25, "magnetic_order": "antiferromagnetic", "kind_of_order_is_decided_in_this_method": false}, "notes_on_the_results": {"notes": ["It isn't an altermagnet, since an inversion takes one spin's atoms to the other's, which makes the two spins' bands the same at every k-point. None of the orders that were searched is one.", "The remaining notes are on the crystal's structure and ground state.", "The magnetic order is undecided, since the lowest states are too close to rank with confidence. DFT often gives a metal weak moments that the real one lacks, so this one's may not be real.", "In its magnetic order, a distortion strains the crystal by up to 0.5% and shifts atoms by up to 0.05 Å, which is averaged out in the structure that is given."]}}